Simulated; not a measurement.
{"formula": "Y5Co2Al", "space_group": "I4/mcm", "property": "altermagnetism and spin splitting", "method": {"name": "r²SCAN", "program": "dft", "known_error": "Its classing of a given order agreed with a second analysis for all 137 antiferromagnets in our tests, so it is as sure as the calculated order and structure."}, "notes": ["The remaining notes are on the crystal's structure and ground state.", "r²SCAN puts the magnetic metals Cr, Fe and Co too low in energy beside many of their compounds, so one that has been made can seem unstable, most of all where that element is among its competing phases.", "r²SCAN can give a metal moments that are too large, or that the real one lacks, and can choose the wrong order."], "caution": "The crystal's structure or ground state is in some doubt; see the notes after the results.", "structure": {"cell": {"a": 7.607, "c": 13.63}, "sites": [["Y", "4c", 0, 0, 0], ["Y", "16l", 0.1674, 0.6674, 0.1384], ["Co", "8h", 0.3954, 0.8954, 0], ["Al", "4a", 0, 0, 0.25]], "relaxed_in": "r²SCAN", "starting_structure": "a calculated one from the Alexandria database"}, "values": {"is_altermagnet": false, "largest_spin_moment_within_a_sphere_μB": 1.41, "best_other_order_less_best_altermagnet_meV_per_magnetic_atom": -34}, "ground_state": {"method": "r²SCAN", "program": "dft", "energy_above_hull_meV_per_atom": 46, "magnetic_order": "antiferromagnetic"}, "notes_on_the_results": {"notes": ["In the calculated order, spins are parallel out to 2.25 Å, and opposed in half of the Co–Co pairs at 4.40 Å and in all at 6.22 Å. The real crystal's pattern can be another.", "It isn't an altermagnet, since a translation takes one spin's atoms to the other's, which makes the two spins' bands the same at every k-point. Of the orders that were searched, the best altermagnet lies 34 meV per Co higher. That compares the best order of each sort on the structure and k-points of the search's rougher runs, and so leaves out what each gains by relaxing.", "The remaining notes are on the crystal's structure and ground state.", "In its magnetic order, a distortion strains the crystal by up to 0.5%, which is averaged out in the structure that is given."]}}